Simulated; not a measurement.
{"series": "Hf0.5Zr0.5O2 with 4 La on cation sites, 2 X on cation sites and 2 anion vacancies, in a cell of 32 formula units, stress-free", "what_changes": "the element X", "about": "These values are gathered from the members' own records, and the series may have further members that aren't given here. A pair of members is compared in the methods that have both. The methods disagree on it if two put it in opposite orders, each by more than any stated margin, and it's otherwise too close to tell if one is within that margin. Signs are counted likewise. A percentage is null where the mean size is within the margin. Agreement between methods doesn't show that they're right.", "quantities": [{"quantity": "the monoclinic (P2₁/c) phase's energy over the polar phase's, in meV per formula unit", "methods_and_checks": ["DFT, from structures that the learned potential PET-MAD proposed. Each semilocal functional has its own relaxations, and any other method is a single point on those of r²SCAN+rVV10. The nearest checks against measurements follow, for r²SCAN+rVV10. The tetragonal phase's energy over the monoclinic's at 0 K, against the heats of that change in hot HfO2 and ZrO2: 28% too high on 2 values (mark 30%); the change is 98% off. This missed our marks. Whether the dopants with which one lab found a high remanent polarisation (Y, La, Sr, Ba, Nd, Sm and Er) favour polar over monoclinic HfO2, at 6.25%, more than those with a low one (Al, Ga, In, Mg, Co and Ni): 42 of 42 pairs go the right way. This met our marks. The order within either group wasn't tested. Which way HfO2's phases move with more Y, Sr, Ba, Mg or Ce, against experiment: 5 of 6 go the right way. This met our marks. The wrong one is Mg's."], "members": [{"member": "Si", "r²SCAN": 9.1, "PBEsol": 6.1, "LDA": 16.1, "HSE06": -1.4}, {"member": "Ge", "r²SCAN": 7.3, "PBEsol": 1.2, "LDA": 7.7, "HSE06": 3.3}, {"member": "Ce", "note": "Its own record lists a doubt. The cell that is listed as the polar phase is strongly distorted, and lies 36% of the way to the tetragonal phase.", "r²SCAN": 25.0, "PBEsol": 25.5, "LDA": 42.9, "HSE06": 15.5}, {"member": "Ti", "r²SCAN": -12.5, "PBEsol": -12.3, "LDA": -2.5, "HSE06": -20.3}]}, {"quantity": "the tetragonal (P4₂/nmc) phase's energy over the polar phase's, in meV per formula unit", "methods_and_checks": ["DFT, from structures that the learned potential PET-MAD proposed. Each semilocal functional has its own relaxations, and any other method is a single point on those of r²SCAN+rVV10. The nearest checks against measurements follow, for r²SCAN+rVV10. The tetragonal phase's energy over the monoclinic's at 0 K, against the heats of that change in hot HfO2 and ZrO2: 28% too high on 2 values (mark 30%); the change is 98% off. This missed our marks. Whether the dopants with which one lab found a high remanent polarisation (Y, La, Sr, Ba, Nd, Sm and Er) favour polar over monoclinic HfO2, at 6.25%, more than those with a low one (Al, Ga, In, Mg, Co and Ni): 42 of 42 pairs go the right way. This met our marks. The order within either group wasn't tested. Which way HfO2's phases move with more Y, Sr, Ba, Mg or Ce, against experiment: 5 of 6 go the right way. This met our marks. The wrong one is Mg's."], "members": [{"member": "Si", "note": "Its own record lists a doubt. The cell that is listed as tetragonal is so only on average. It has distorted with the cell's own period, and only 41% of the Hf and Zr that could have eight bonds keep them. An undistorted tetragonal phase would lie higher.", "r²SCAN": -43.1, "PBEsol": -51.1, "LDA": -62.7, "HSE06": -49.6}, {"member": "Ge", "note": "Its own record lists a doubt. The cell that is listed as tetragonal is so only on average. It has distorted with the cell's own period, and only 56% of the Hf and Zr that could have eight bonds keep them. An undistorted tetragonal phase would lie higher. In r²SCAN, the tetragonal phase distorted past our own limits for counting it as that phase.", "PBEsol": -28.4, "LDA": -39.2, "HSE06": -24.7}, {"member": "Ce", "note": "Its own record lists a doubt. The cell that is listed as the polar phase is strongly distorted, and lies 36% of the way to the tetragonal phase. The cell that is listed as tetragonal is so only on average. It has distorted with the cell's own period, and only 36% of the Hf and Zr that could have eight bonds keep them. An undistorted tetragonal phase would lie higher.", "r²SCAN": -9.2, "PBEsol": -13.3, "LDA": -24.0, "HSE06": -7.4}, {"member": "Ti", "note": "Its own record lists a doubt. The cell that is listed as tetragonal is so only on average. It has distorted with the cell's own period, and only 36% of the Hf and Zr that could have eight bonds keep them. An undistorted tetragonal phase would lie higher.", "r²SCAN": -25.6, "PBEsol": -30.3, "LDA": -40.4, "HSE06": -28.1}]}, {"quantity": "the polar phase's gap, in eV", "methods_and_checks": ["DFT, from structures that the learned potential PET-MAD proposed. Each semilocal functional has its own relaxations, and any other method is a single point on those of r²SCAN+rVV10. The gap counts a defect's level. The nearest checks against measurements follow. The HSE06 gap, against a film of Hf0.5Zr0.5O2: 6% too high on 1 value (mark 10%). This met our marks."], "members": [{"member": "Si", "r²SCAN+rVV10": 4.18, "r²SCAN": 4.24, "PBEsol": 3.69, "LDA": 3.63, "HSE06": 5.31}, {"member": "Ge", "r²SCAN+rVV10": 4.19, "r²SCAN": 4.21, "PBEsol": 3.53, "LDA": 3.55, "HSE06": 5.33}, {"member": "Ce", "note": "Its own record lists a doubt. The cell that is listed as the polar phase is strongly distorted, and lies 36% of the way to the tetragonal phase.", "r²SCAN+rVV10": 1.96, "r²SCAN": 1.93, "PBEsol": 1.73, "LDA": 1.76, "HSE06": 3.42}, {"member": "Ti", "r²SCAN+rVV10": 3.15, "r²SCAN": 3.14, "PBEsol": 2.77, "LDA": 2.77, "HSE06": 4.42}], "agreement": {"margin": 0.03, "all methods": {"on_each_member's_sign": {"agree": 4, "disagree": 0}, "on_each_pair's_order": {"agree": 5, "disagree": 0, "too_close_to_tell": 1}}, "r²SCAN against r²SCAN+rVV10": {"on_each_member's_sign": {"agree": 4, "disagree": 0}, "on_each_pair's_order": {"agree": 5, "disagree": 0, "too_close_to_tell": 1}, "mean_difference": 0.01, "mean_absolute_difference_as_percent_of_the_mean_size": 0.9, "mean_absolute_difference_in_changes_between_members_as_percent_of_their_mean_size": 3.9}, "PBEsol against r²SCAN+rVV10": {"on_each_member's_sign": {"agree": 4, "disagree": 0}, "on_each_pair's_order": {"agree": 5, "disagree": 0, "too_close_to_tell": 1}, "mean_difference": -0.44, "mean_absolute_difference_as_percent_of_the_mean_size": 13.1, "mean_absolute_difference_in_changes_between_members_as_percent_of_their_mean_size": 18.1}, "LDA against r²SCAN+rVV10": {"on_each_member's_sign": {"agree": 4, "disagree": 0}, "on_each_pair's_order": {"agree": 5, "disagree": 0, "too_close_to_tell": 1}, "mean_difference": -0.443, "mean_absolute_difference_as_percent_of_the_mean_size": 13.1, "mean_absolute_difference_in_changes_between_members_as_percent_of_their_mean_size": 19.3}, "HSE06 against r²SCAN+rVV10": {"on_each_member's_sign": {"agree": 4, "disagree": 0}, "on_each_pair's_order": {"agree": 5, "disagree": 0, "too_close_to_tell": 1}, "mean_difference": 1.25, "mean_absolute_difference_as_percent_of_the_mean_size": 37.1, "mean_absolute_difference_in_changes_between_members_as_percent_of_their_mean_size": 14.5}}}, {"quantity": "the barrier to uniform reversal across the cation planes, in meV per formula unit", "methods_and_checks": ["DFT, from structures that the learned potential PET-MAD proposed. Each semilocal functional has its own relaxations, and any other method is a single point on those of r²SCAN+rVV10. A barrier is its top over the starting state, so it leaves out the larger climb from any lower structure on the way. Barriers have no measured values. The nearest checks against measurements follow, for r²SCAN+rVV10. The steepest slope of a uniform reversal's energy against its polarisation, on the route where it's least, against the coercive fields along c of (111) HfO2 films with Ce, Y or Zr: 7.7 times as large on 5 values (mark 50%). This missed our marks. Films switch by nuclei and moving walls."], "members": [{"member": "Si", "note": "No value, as the reversed state distorted past our own limits for counting it as that phase, or changed its variant."}, {"member": "Ge", "note": "Its own record lists a doubt. On the route across the cation planes, in r²SCAN+rVV10, r²SCAN, PBEsol and LDA, an atom ends on another site than its own, as when it fills a vacancy. That hop is part of the route's energies and of the charge that it moves.", "r²SCAN+rVV10": 186.2, "r²SCAN": 197.2, "PBEsol": 180.3, "LDA": 178.8, "HSE06": 209.8}, {"member": "Ce", "note": "No value, as the reversed state relaxed to a structure nearer to the tetragonal phase."}, {"member": "Ti", "note": "Its own record lists a doubt. On the route across the cation planes, in r²SCAN+rVV10, r²SCAN, PBEsol and LDA, an atom ends on another site than its own, as when it fills a vacancy. That hop is part of the route's energies and of the charge that it moves.", "r²SCAN+rVV10": 180.5, "r²SCAN": 188.3, "PBEsol": 175.7, "LDA": 178.1, "HSE06": 200.0}], "agreement": {"margin": 2.0, "all methods": {"on_each_member's_sign": {"agree": 2, "disagree": 0}, "on_each_pair's_order": {"agree": 0, "disagree": 0, "too_close_to_tell": 1}}, "r²SCAN against r²SCAN+rVV10": {"on_each_member's_sign": {"agree": 2, "disagree": 0}, "on_each_pair's_order": {"agree": 1, "disagree": 0}, "mean_difference": 9.4, "mean_absolute_difference_as_percent_of_the_mean_size": 5.1, "mean_absolute_difference_in_changes_between_members_as_percent_of_their_mean_size": 56.1}, "PBEsol against r²SCAN+rVV10": {"on_each_member's_sign": {"agree": 2, "disagree": 0}, "on_each_pair's_order": {"agree": 1, "disagree": 0}, "mean_difference": -5.35, "mean_absolute_difference_as_percent_of_the_mean_size": 2.9, "mean_absolute_difference_in_changes_between_members_as_percent_of_their_mean_size": 19.3}, "LDA against r²SCAN+rVV10": {"on_each_member's_sign": {"agree": 2, "disagree": 0}, "on_each_pair's_order": {"agree": 0, "disagree": 0, "too_close_to_tell": 1}, "mean_difference": -4.9, "mean_absolute_difference_as_percent_of_the_mean_size": 2.7, "mean_absolute_difference_in_changes_between_members_as_percent_of_their_mean_size": 87.7}, "HSE06 against r²SCAN+rVV10": {"on_each_member's_sign": {"agree": 2, "disagree": 0}, "on_each_pair's_order": {"agree": 1, "disagree": 0}, "mean_difference": 21.6, "mean_absolute_difference_as_percent_of_the_mean_size": 11.8, "mean_absolute_difference_in_changes_between_members_as_percent_of_their_mean_size": 71.9}}}, {"quantity": "the barrier on the lowest free path found, in meV per formula unit", "methods_and_checks": ["DFT, from structures that the learned potential PET-MAD proposed. Each semilocal functional has its own relaxations, and any other method is a single point on those of r²SCAN+rVV10. A barrier is its top over the starting state, so it leaves out the larger climb from any lower structure on the way. On a free path the rows of atoms needn't reverse in step, so its barrier depends on the cell's size. The main method is r²SCAN+rVV10. The other methods have only the saddle that is highest in the main one. Barriers have no measured values. The nearest checks against measurements follow, for r²SCAN+rVV10. The steepest slope of a uniform reversal's energy against its polarisation, on the route where it's least, against the coercive fields along c of (111) HfO2 films with Ce, Y or Zr: 7.7 times as large on 5 values (mark 50%). This missed our marks. Films switch by nuclei and moving walls."], "members": [{"member": "Si", "note": "No value, for a reason that its own record gives."}, {"member": "Ge", "note": "Not every route had a reversed state to search towards. The free path began as the route across the cation planes. Its own record lists a doubt. On the route across the cation planes, in r²SCAN+rVV10, r²SCAN, PBEsol and LDA, an atom ends on another site than its own, as when it fills a vacancy. That hop is part of the route's energies and of the charge that it moves.", "r²SCAN+rVV10": 93.8, "r²SCAN": 97.5, "PBEsol": 89.3, "LDA": 89.2, "HSE06": 103.0}, {"member": "Ce", "note": "No value, for a reason that its own record gives."}, {"member": "Ti", "note": "Not every route had a reversed state to search towards. The free path began as the route with the layers changing roles. Its own record lists a doubt. On the route with the layers changing roles, in r²SCAN+rVV10 and LDA, an atom ends on another site than its own, as when it fills a vacancy. That hop is part of the route's energies and of the charge that it moves.", "r²SCAN+rVV10": 36.2, "r²SCAN": 38.9, "PBEsol": 36.1, "LDA": 33.7, "HSE06": 41.8}], "agreement": {"margin": 2.0, "all methods": {"on_each_member's_sign": {"agree": 2, "disagree": 0}, "on_each_pair's_order": {"agree": 1, "disagree": 0}}, "r²SCAN against r²SCAN+rVV10": {"on_each_member's_sign": {"agree": 2, "disagree": 0}, "on_each_pair's_order": {"agree": 1, "disagree": 0}, "mean_difference": 3.2, "mean_absolute_difference_as_percent_of_the_mean_size": 4.9, "mean_absolute_difference_in_changes_between_members_as_percent_of_their_mean_size": 1.7}, "PBEsol against r²SCAN+rVV10": {"on_each_member's_sign": {"agree": 2, "disagree": 0}, "on_each_pair's_order": {"agree": 1, "disagree": 0}, "mean_difference": -2.3, "mean_absolute_difference_as_percent_of_the_mean_size": 3.5, "mean_absolute_difference_in_changes_between_members_as_percent_of_their_mean_size": 7.6}, "LDA against r²SCAN+rVV10": {"on_each_member's_sign": {"agree": 2, "disagree": 0}, "on_each_pair's_order": {"agree": 1, "disagree": 0}, "mean_difference": -3.55, "mean_absolute_difference_as_percent_of_the_mean_size": 5.5, "mean_absolute_difference_in_changes_between_members_as_percent_of_their_mean_size": 3.6}, "HSE06 against r²SCAN+rVV10": {"on_each_member's_sign": {"agree": 2, "disagree": 0}, "on_each_pair's_order": {"agree": 1, "disagree": 0}, "mean_difference": 7.4, "mean_absolute_difference_as_percent_of_the_mean_size": 11.4, "mean_absolute_difference_in_changes_between_members_as_percent_of_their_mean_size": 6.3}}}, {"quantity": "the polarisation that reverses across the cation planes, in μC/cm²", "methods_and_checks": ["DFT, from structures that the learned potential PET-MAD proposed. Each semilocal functional has its own relaxations, and any other method is a single point on those of r²SCAN+rVV10. The nearest checks against measurements follow, for r²SCAN+rVV10. The polarisation by the tetragonal route, against spontaneous ones inferred from Y-doped HfO2 films: 12% off on 3 values (mark 20%). This met our marks. That polarisation, against √3 times the remanent one of (111) HfO2 films with Ce, Y or Zr: 2.1 times as large on 5 values (mark 20%); the changes are 46% off; 2 of 2 go the right way. This missed our marks. A remanent value counts only the part of a film that is polar and switches."], "members": [{"member": "Si", "note": "No value, as the reversed state distorted past our own limits for counting it as that phase, or changed its variant."}, {"member": "Ge", "note": "Its own record lists a doubt. On the route across the cation planes, in r²SCAN+rVV10, r²SCAN, PBEsol and LDA, an atom ends on another site than its own, as when it fills a vacancy. That hop is part of the route's energies and of the charge that it moves.", "r²SCAN+rVV10": 75.5, "r²SCAN": 76.2, "PBEsol": 75.7, "LDA": 76.5}, {"member": "Ce", "note": "No value, as the reversed state relaxed to a structure nearer to the tetragonal phase."}, {"member": "Ti", "note": "Its own record lists a doubt. On the route across the cation planes, in r²SCAN+rVV10, r²SCAN, PBEsol and LDA, an atom ends on another site than its own, as when it fills a vacancy. That hop is part of the route's energies and of the charge that it moves.", "r²SCAN+rVV10": 74.7, "r²SCAN": 75.4, "PBEsol": 75.0, "LDA": 76.8}], "agreement": {"margin": 0.3, "all methods": {"on_each_member's_sign": {"agree": 2, "disagree": 0}, "on_each_pair's_order": {"agree": 0, "disagree": 0, "too_close_to_tell": 1}}, "r²SCAN against r²SCAN+rVV10": {"on_each_member's_sign": {"agree": 2, "disagree": 0}, "on_each_pair's_order": {"agree": 1, "disagree": 0}, "mean_difference": 0.7, "mean_absolute_difference_as_percent_of_the_mean_size": 0.9, "mean_absolute_difference_in_changes_between_members_as_percent_of_their_mean_size": 0.0}, "PBEsol against r²SCAN+rVV10": {"on_each_member's_sign": {"agree": 2, "disagree": 0}, "on_each_pair's_order": {"agree": 1, "disagree": 0}, "mean_difference": 0.25, "mean_absolute_difference_as_percent_of_the_mean_size": 0.3, "mean_absolute_difference_in_changes_between_members_as_percent_of_their_mean_size": 12.5}, "LDA against r²SCAN+rVV10": {"on_each_member's_sign": {"agree": 2, "disagree": 0}, "on_each_pair's_order": {"agree": 0, "disagree": 0, "too_close_to_tell": 1}, "mean_difference": 1.55, "mean_absolute_difference_as_percent_of_the_mean_size": 2.1, "mean_absolute_difference_in_changes_between_members_as_percent_of_their_mean_size": 137.5}}}]}